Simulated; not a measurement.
{"formula": "GdRu2", "space_group": "P6_3/mmc", "property": "orbital make-up of the electronic states", "method": {"name": "r²SCAN, with Löwdin's projections of the states", "program": "our DFT code", "known_error": "In our tests on 61 crystals, our DFT code and VASP agreed within 0.05 eV on a centre and 1 point on a share nine times in ten, but another choice of orbitals often changes a share by 10 to 60% of itself, and typically moves a centre by 0.1 eV, or by 0.3 for an early metal's d and 0.7 for a metal's p."}, "notes": ["Our DFT code projects the states on free atoms' orbitals, made orthogonal by Löwdin's method, and our own script averages over energy, so counts and shares are approximate.", "A shell's centre is the mean energy of the middle 80% of its filled states, over all its element's atoms, and its marks are the means around their 10% and 90% points. Its count includes its share of the bonds, so a formally empty shell has one too.", "r²SCAN puts Gd's filled 4f states about 3 eV too high, and its empty ones too low.", "Energies are from the Fermi level, and states are counted down to −12 eV, or −17 for Gd 5d. A shell may have gaps between its marks, so its centre is a mean and needn't be a level. Weight in a distant band can pull a mark far out, and the centre too.", "Densities of states are of both spins, and are converged to about 5%, except beside narrow peaks and in dips. Those at the Fermi level are averaged over about 0.1 eV, so beside a steep edge they take in its tail.", "The rest of the states lies in shells that aren't named, such as most elements' outer s, or in no orbital, as between the atoms. Most metals' empty p shells aren't projected on, so their neighbours' counts and shares take in part of that weight.", "The d shell of Gd is wide enough to take in part of the neighbours' states, so its weight in the filled states and at the Fermi level can be too high.", "These states are calculated without spin–orbit coupling, which would split Gd 4f.", "The remaining notes are on the crystal's structure and ground state.", "r²SCAN can give a metal moments that are too large, or that the real one lacks, and can choose the wrong order."], "caution": "The crystal's structure or ground state is in some doubt; see the notes after the results.", "structure": {"cell": {"a": 5.271, "c": 8.928}, "sites": [["Gd", "4f", "1/3", "2/3", 0.0665], ["Ru", "2a", 0, 0, 0], ["Ru", "6h", 0.83, 0.66, 0.25]], "relaxed_in": "r²SCAN", "starting_structure": "a calculated one from the Open Quantum Materials Database"}, "values": {"filled_shells": {"Gd 5d": {"electrons_per_atom": 2.1, "centre_eV": -2.38, "lower_mark_eV": -4.2, "upper_mark_eV": -0.6}, "Gd 4f": {"electrons_per_atom": 7.1, "centre_eV": -4.7, "lower_mark_eV": -4.8, "upper_mark_eV": -4.6}, "Ru 4d": {"electrons_per_atom": 7.2, "centre_eV": -2.46, "lower_mark_eV": -4.3, "upper_mark_eV": -0.6}}, "states_at_the_fermi_level_per_eV_per_atom": 0.97, "mean_states_per_eV_per_atom_in_ranges_from_the_fermi_level": {"−1.5 to 0 eV": 1.14, "−0.3 to 0 eV": 1.05, "0 to 0.3 eV": 0.95, "0 to 1.5 eV": 0.87}, "shares_at_the_fermi_level_percent": {"Ru 4d": 79, "Gd 5d": 12, "Gd 4f": 1, "the rest": 8}, "states_at_the_fermi_level_per_eV_per_atom_of_its_element": {"Gd 5d": 0.36, "Gd 4f": 0.029, "Ru 4d": 1.15}}, "ground_state": {"method": "r²SCAN", "program": "our DFT code", "energy_above_hull_meV_per_atom": 0, "magnetic_order": "ferrimagnetic"}, "notes_on_the_results": {"notes": ["Within 1.5 eV of the Fermi level the density of states, per eV and atom and averaged over about 0.1 eV, is highest (1.35) at −0.90 eV. Within 1.5 eV of the Fermi level it is lowest (0.55) at +1.00 eV.", "The remaining notes are on the crystal's structure and ground state.", "Learned potentials relaxed some other structures of this formula and put them higher, and DFT didn't calculate them, so one may still be lower."]}, "run_times": {"this_property": ["Our DFT code, r²SCAN single point with density of states (12 atoms, 256 k-points, 1,800-point k-mesh for the density of states, spin-polarised): 64 s on 16 vCPUs (AMD EPYC)."]}}